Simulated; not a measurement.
{"formula": "SrAl2O4", "space_group": "P6_3", "property": "point defect", "of": {"defect": "Cr on Al's site", "site_is_one_of": [["Al", "6c", 0.016, 0.3391, 0.3122], ["Al", "6c", 0.0201, 0.3364, 0.7045]]}, "method": {"name": "HSE06 supercell at one k-point, with the atoms held where r²SCAN left them after a search in PBEsol, and corrected for its size", "program": "VASP 6.6.1, with our DFT code for the band gap and the permittivities, and pydefect 0.10.1 for the correction", "known_error": "Twelve levels of V to Ni in five semiconductors, none an oxide or halide, lay 0.2 eV too near the valence band on average and up to 0.75."}, "notes": ["Charges from +3 to −3 were calculated, in a supercell of 126 atoms whose images lie 12.2 Å apart. There, at one mean-value k-point, away from Γ, VASP relaxed 46 defect structures with PBEsol, and then, with r²SCAN, the best at each charge that the defect held. A relaxation stops, often at its first step in the second functional, once it is predicted to gain under 4 meV more in the first or 8 meV in the second, and that gain is counted. One that runs out of steps may have up to 50 meV left. The size correction (after Kumagai and Oba) uses a static permittivity of 10.0 to 10.1 by axis.", "Only the nearest neighbours are listed, so longer bonds may be left out.", "The remaining notes are on the crystal's structure and ground state.", "A real form can lie above another if it is made at high pressure or temperature. DFT can also misrank two forms, as r²SCAN puts rutile above anatase, and hcp Co above bcc.", "The gap in r²SCAN is typically 20 to 30% too narrow, by our tests."], "caution": "Some of these results are doubtful; see the notes after them.", "values": {"host_band_gap_eV": 5.83, "stable_charges": [2, 1, 0, -1, -2], "transition_levels": [{"charges": "+2/+1", "above_valence_band_eV": 0.98, "below_conduction_band_eV": 4.85}, {"charges": "+1/0", "above_valence_band_eV": 3.2, "below_conduction_band_eV": 2.63}, {"charges": "0/-1", "above_valence_band_eV": 4.7, "below_conduction_band_eV": 1.13}, {"charges": "-1/-2", "above_valence_band_eV": 5.57, "below_conduction_band_eV": 0.26}]}, "structure": {"cell": {"a": 8.905, "c": 8.401}, "sites": [["Sr", "2a", 0, 0, 0], ["Sr", "2b", "1/3", "2/3", 0.0163], ["Sr", "2b", "1/3", "2/3", 0.478], ["Al", "6c", 0.016, 0.3391, 0.3122], ["Al", "6c", 0.0201, 0.3364, 0.7045], ["O", "6c", 0.0935, 0.5514, 0.2397], ["O", "6c", 0.0948, 0.3677, 0.5079], ["O", "6c", 0.1113, 0.231, 0.2202], ["O", "6c", 0.2081, 0.418, 0.8214]], "relaxed_in": "r²SCAN", "starting_structure": "a calculated one from the Materials Project"}, "ground_state": {"method": "r²SCAN", "program": "our DFT code", "energy_above_hull_meV_per_atom": 7, "magnetic_order": "none"}, "notes_on_the_results": {"notes": ["VASP then ran HSE06 on six of the defect's structures and on the perfect cell, with the atoms held. Those are the states that were stable in r²SCAN or might become so, with any other spin that lay lowest in PBEsol but that neither of the two could hold, and the hybrid hasn't tested any other charge. The valence-band top is the perfect cell's highest level, moved by r²SCAN's step from its k-point to the true top, and the gap of 5.8 eV is HSE06's by our DFT code.", "As the Fermi level rises through the gap, the defect's charge goes from +2 to +1, then 0, then −1, then −2. (+2/+1) lies 0.98 eV above the valence-band top and 4.85 eV below the conduction-band bottom. (+1/0) lies 3.20 eV above the valence-band top and 2.63 eV below the conduction-band bottom. (0/−1) lies 4.70 eV above the valence-band top and 1.13 eV below the conduction-band bottom. (−1/−2) lies 5.57 eV above the valence-band top and 0.26 eV below the conduction-band bottom.", "Counting from the valence-band top, the study from r²SCAN's energies, in the same gap, has (+3/+2) at 0.38 eV; (+2/+1) at 1.46 eV; (+1/0) at 3.54 eV; (0/−1) at 4.84 eV; (−1/−2) at 5.54 eV.", "At a charge of +2, with one unpaired electron and 95% of the atoms' spin on one Cr, it has 4 O at 1.70 Å, where Al had 4 O at 1.76 Å. At a charge of +1, with two unpaired electrons and 96% of the atoms' spin on one Cr, it has 4 O at 1.76 Å, where Al had 4 O at 1.76 Å. At a charge of 0, with three unpaired electrons and 96% of the atoms' spin on one Cr, it has 4 O at 1.84 to 1.90 Å, where Al had 4 O at 1.76 Å. At a charge of −1, with four unpaired electrons and 96% of the atoms' spin on one Cr, it has 4 O at 1.93 to 2.14 Å, where Al had 4 O at 1.76 Å, and lies 0.3 Å off the site. At a charge of −2, with five unpaired electrons and 93% of the atoms' spin on one Cr, it has 4 O at 2.01 to 2.18 Å, where Al had 4 O at 1.76 Å, and lies 0.5 Å off the site, and one O atom has moved 0.7 Å off its site.", "At a charge of +3, HSE06 leaves a force of 1.0 eV/Å, net of any in the perfect cell, on an atom of a localised state that misses being stable by 0.22 eV, so that state might gain up to some tenths of an eV by relaxing.", "At a charge of +1 and −1 at least one starting structure didn't settle, or rearranged the whole cell, and is left out. It didn't settle on every site, so a lower one may have been missed. Where Cr has a partly filled d or f shell, its levels are less sure, since its structures and spins come from semilocal functionals, and a hybrid too can misplace such a shell. That near the conduction-band bottom, and at so high a charge, (−1/−2) may not lie in the gap at all, given the error of the correction for the cell's size.", "HSE06 often makes so wide a gap too narrow, by a few tenths of an eV or, in the widest, by over 2 eV, so levels may lie further from one edge or both than is given, and one just inside the true gap may be missed.", "The remaining notes are on the crystal's structure and ground state.", "The crystal lies 7 meV per atom above another structure of this formula, a measured one (COD 2002284) in space group P2_1."]}, "run_times": {"this_property": ["Our DFT code, r²SCAN single point (42 atoms, 3×3×3 k-mesh): 24 s on 4 vCPUs (AMD EPYC).", "Our DFT code, HSE06 single point (42 atoms, 3×3×3 k-mesh): 2.6 min on 16 vCPUs (AMD EPYC).", "Our DFT code, r²SCAN single point with band energies (42 atoms, 4×4×4 k-mesh, bands at 4 k-points): 15 s on 16 vCPUs (AMD EPYC).", "Our DFT code, r²SCAN DFPT Γ-point phonons, permittivity and Born charges with their ground state (42 atoms, 3×3×3 k-mesh, further k-points of its own for the field's response): 3.4 min on 16 vCPUs (AMD EPYC).", "pydefect, finite-size charge corrections, 46 runs: 2 to 5 s each on 4 vCPUs, summing to 1.9 min.", "Its runs, timed or not, include those on the perfect crystal, and the semilocal search for the defect's structures."]}}